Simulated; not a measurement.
{"formula": "TiC", "space_group": "Fm-3m", "property": "the elastic constants, and the bulk, shear and Young's moduli", "method": {"name": "small strains, starting from the crystal as relaxed in BLYP", "program": "our DFT code", "run_in": "BLYP", "as_run": ["Our DFT code strained the relaxed crystal, in BLYP."], "in_general": "The cell is strained slightly along each independent direction, its atoms are relaxed, and the elastic constants are read from the stresses, in the ground state's own method and magnetic order. The moduli are Hill's means for a dense polycrystal at 0 K. They say how a perfect crystal gives at first, and nothing of when it yields or breaks. Our DFT code, VASP or ABINIT gives the forces and stresses, and our own scripts fit the constants to them. Outside our DFT code they also relax the atoms, and they correct VASP's stress for its cutoff."}, "notes": ["Our DFT code strained the relaxed crystal, in BLYP."], "structure": {"cell": {"a": 4.38}, "sites": [["Ti", "4a", 0, 0, 0], ["C", "4b", 0.5, 0.5, 0.5]], "relaxed_in": "BLYP", "starting_structure": "a measured one from the Crystallography Open Database"}, "values": {"bulk_modulus_in_GPa": 233, "shear_modulus_in_GPa": 167, "Young's_modulus_in_GPa": 403}, "notes_on_the_results": {"notes": ["Elastic constants in GPa (atoms relaxed under strains of about 2%): C₁₁ = 454, C₁₂ = 122, C₄₄ = 167.", "A polycrystal, by Hill's mean: bulk modulus 233 GPa, shear modulus 167 GPa, Young's modulus 403 GPa, Poisson's ratio 0.21."]}, "run_times": {"this_calculation": ["Our DFT code, BLYP relaxation in a fixed cell for the elastic constants, 2 runs (2 atoms, 26×26×26 k-mesh, 1 step): 2 to 5 s each on 16 vCPUs."]}}